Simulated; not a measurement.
{"formula": "Ni2Pd5", "space_group": "C2/c", "property": "relaxed structure and formation energy", "method": {"name": "r²SCAN", "program": "dft", "known_error": "On magnetic metals in our tests, it missed measured formation enthalpies by 0.08 eV per atom and volumes by 2% on average. Its competing phases and elements may have used any of our builds. Put on one zero, their energies agreed within 0.13 meV per atom in nine of ten, but about one magnetic run in fifty ended in another state."}, "notes": ["A learned potential took the relaxation's first steps, and DFT finished it. No distortion of lower symmetry was looked for, except any that an order of spins or orbitals brings, so the crystal may be unstable against one.", "The hull is built from a list of measured and predicted phases of these elements, in the same method. Most of those were relaxed by a learned potential and then loosely by DFT, which in a few left the potential's cell as it was.", "In our tests the cohesive energies of 22 transition metals missed by 0.4 eV per atom on average, and a compound carries its elements' errors in proportion.", "The states at the Fermi level are averaged over about 0.1 eV.", "A label such as Pd1 counts that element's sites, in the structure's order.", "The formation energy is relative to ferromagnetic fcc Ni and fcc Pd (ferromagnetic in r²SCAN, unlike the real metal; the moments lower that metal by about 10 meV per Pd atom).", "r²SCAN can give a metal moments that are too large, or that the real one lacks, and can choose the wrong order."], "structure": {"cell": {"a": 12.117, "b": 4.643, "c": 7.005, "beta": 94.46}, "sites": [["Ni", "8f", 0.0715, 0.1816, 0.1092], ["Pd", "4e", 0, 0.7089, 0.25], ["Pd", "8f", 0.1326, 0.3266, 0.4577], ["Pd", "8f", 0.2158, 0.1649, 0.822]], "relaxed_in": "r²SCAN", "before_relaxation": {"source": "a calculated one from the Alexandria database", "space_group": "C2/c", "cell": {"a": 12.191, "b": 4.668, "c": 7.083, "beta": 93.79}, "sites": [["Ni", "8f", 0.0705, 0.1756, 0.1077], ["Pd", "4e", 0, 0.6924, 0.25], ["Pd", "8f", 0.1346, 0.3222, 0.4603], ["Pd", "8f", 0.2156, 0.1685, 0.823]]}}, "values": {"formation_energy_eV_per_atom": 0.028, "energy_above_hull_meV_per_atom": 49, "cohesive_energy_eV_per_atom": 4.23, "band_gap_eV": 0.0, "states_at_fermi_level_per_eV_per_atom": 0.85, "unenhanced_sommerfeld_coefficient_mJ_per_K2_per_mol_of_atoms": 2.01, "density_g_per_cm3": 10.98, "volume_Å3_per_atom": 14.03, "magnetic_order": "ferromagnetic", "kind_of_order_is_decided_in_this_method": true, "net_moment_μB_per_formula_unit": 3.53, "dimensions_of_bonding": 3, "is_polar": false, "nearest_neighbours_Å": {"Ni–Pd": 2.57}, "neighbours": {"Ni": "10 Pd at 2.57 to 2.80 Å and 2 Ni at 2.73 and 2.79 Å [anticuboctahedron]", "Pd1": "6 Ni (2 at 2.58, 2 at 2.65 and 2 at 2.80 Å) and 6 Pd (2 at 2.69, 2 at 2.70 and 2 at 2.74 Å) [anticuboctahedron]", "Pd2": "4 Ni at 2.57 to 2.71 Å and 8 Pd at 2.70 to 2.95 Å [anticuboctahedron]", "Pd3": "3 Ni (1 at 2.68, 1 at 2.73 and 1 at 2.77 Å) and 9 Pd at 2.69 to 2.79 Å [anticuboctahedron]"}, "lowest_mixture_of_other_formulas": [{"formula": "NiPd3", "space_group": "P4/mmm", "share_of_atoms": 0.952, "formation_energy_eV_per_atom": -0.023, "structure_is_by_analogy": true}, {"formula": "Ni", "share_of_atoms": 0.048}], "energy_above_that_mixture_meV_per_atom": 49}, "notes_on_the_results": {"notes": ["Another structure of this formula, one from our own calculations in space group I4/mmm, lies 48 meV per atom below the crystal. That structure has a formation energy of −0.020 eV per atom and 13.8 Å³ per atom, and is listed with 7 atoms in its primitive cell. On its own mesh of k-points, that structure's gap is zero in r²SCAN."]}, "run_times": {"relaxation_and_ground_state": ["The learned potential PET-OMat, first guess at the structure, which DFT may not use (14 atoms): 9 s on 4 vCPUs (AMD EPYC).", "r²SCAN single point, 2 runs (14 atoms): 28 s (192 k-points, light settings) and 38 s (50 k-points, spin-polarised) on 4 vCPUs (AMD EPYC).", "r²SCAN single point, 18 runs (spin-polarised): from 18 s (14 atoms, 192 k-points, light settings) to 3.2 min (56 atoms, 64 k-points, light settings) on 16 vCPUs (AMD EPYC), summing to 15 min.", "r²SCAN relaxation, 2 runs (spin-polarised): 54 s (14 atoms, 225 k-points, 6 steps) and 59 s (28 atoms, 120 k-points, 5 steps) on 16 vCPUs (AMD EPYC).", "r²SCAN single point with band energies (14 atoms, 480 k-points, bands at 320 k-points, spin-polarised): 89 s on 16 vCPUs (AMD EPYC).", "Together these used 5.1 vCPU-hours."]}}